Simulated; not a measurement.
{"formula": "Y2AlSi", "space_group": "Amm2", "property": "relaxed structure and formation energy", "method": {"name": "r²SCAN", "program": "dft", "known_error": "On alloys and other crystals with few anions or none in our tests, it missed measured formation enthalpies by 0.05 eV per atom and volumes by 1.5% on average. Its competing phases and elements may have used any of our builds. Put on one zero, their energies agreed within 0.13 meV per atom in nine of ten, but about one magnetic run in fifty ended in another state."}, "notes": ["A learned potential took the relaxation's first steps, and DFT finished it. No distortion of lower symmetry was looked for, except any that an order of spins or orbitals brings, so the crystal may be unstable against one.", "The hull is built from a list of measured and predicted phases of these elements, in the same method. Most of those were relaxed by a learned potential and then loosely by DFT, which in a few left the potential's cell as it was.", "In our tests the cohesive energies of 22 transition metals missed by 0.4 eV per atom on average, and a compound carries its elements' errors in proportion.", "The states at the Fermi level are averaged over about 0.1 eV.", "A label such as Y1 counts that element's sites, in the structure's order.", "The formation energy is relative to hcp Y (ferromagnetic in r²SCAN, unlike the real metal; the moments lower that metal by about 40 meV per Y atom), fcc Al and diamond Si."], "caution": "Some of these results are doubtful; see the notes after them.", "values": {"formation_energy_eV_per_atom": -0.739, "energy_above_hull_meV_per_atom": 0, "cohesive_energy_eV_per_atom": 4.86, "band_gap_eV": 0.0, "states_at_fermi_level_per_eV_per_atom": 0.33, "unenhanced_sommerfeld_coefficient_mJ_per_K2_per_mol_of_atoms": 0.78, "density_g_per_cm3": 4.12, "volume_Å3_per_atom": 23.46, "magnetic_order": "antiferromagnetic", "kind_of_order_is_decided_in_this_method": true, "net_moment_μB_per_formula_unit": 0.0, "dimensions_of_bonding": 3, "is_polar": true, "nearest_neighbours_Å": {"Al–Si": 2.54, "Y–Si": 3.03, "Y–Al": 3.04}, "neighbours": {"Y1": "4 Si at 3.03 Å, 3 Al (1 at 3.14 and 2 at 3.16 Å) and 6 Y (2 at 3.68 and 4 at 3.77 Å)", "Y2": "4 Al at 3.04 Å, 3 Si (1 at 3.09 and 2 at 3.20 Å) and 6 Y (2 at 3.68 and 4 at 3.77 Å)", "Al": "2 Si at 2.54 Å (104° apart) and 7 Y (4 at 3.04, 1 at 3.14 and 2 at 3.16 Å)", "Si": "2 Al at 2.54 Å (104° apart) and 7 Y (4 at 3.03, 1 at 3.09 and 2 at 3.20 Å)"}, "shortest_distances_of_other_pairs_Å": {"Al–Al": 3.99, "Si–Si": 3.99}, "lowest_mixture_of_other_formulas": [{"formula": "Y5Si3", "space_group": "P6_3/mcm", "share_of_atoms": 0.5, "formation_energy_eV_per_atom": -0.784, "structure_is_from": "the Materials Project"}, {"formula": "YAl2", "space_group": "Fd-3m", "share_of_atoms": 0.375, "formation_energy_eV_per_atom": -0.581, "structure_is_from": "the Materials Project"}, {"formula": "YSi", "space_group": "Cmcm", "share_of_atoms": 0.125, "formation_energy_eV_per_atom": -0.9, "structure_is_from": "the Materials Project"}], "energy_above_that_mixture_meV_per_atom": -17}, "structure": {"cell": {"a": 3.987, "b": 4.327, "c": 10.883}, "sites": [["Y", "2a", 0, 0, 0], ["Y", "2b", 0.5, 0, 0.2839], ["Al", "2a", 0, 0, 0.7117], ["Si", "2b", 0.5, 0, 0.5677]], "relaxed_in": "r²SCAN", "before_relaxation": {"source": "a calculated one from the Open Quantum Materials Database", "space_group": "Amm2", "cell": {"a": 3.983, "b": 4.349, "c": 10.824}, "sites": [["Y", "2a", 0, 0, 0], ["Y", "2b", 0.5, 0, 0.2812], ["Al", "2a", 0, 0, 0.7123], ["Si", "2b", 0.5, 0, 0.5647]]}}, "notes_on_the_results": {"notes": ["Another structure of this formula, one built by analogy with a form of Er₂AlSi, in space group Pmc2_1, lies 9 meV per atom above the crystal.", "The relaxed crystal is itself among the listed phases, one built by analogy with a form of Pr₂AlSi.", "Only some starts reach its moments, and DFT often gives such a metal moments that the real one lacks, so this one's may not be real."]}, "run_times": {"relaxation_and_ground_state": ["The learned potential PET-MAD, first guess at the structure, which DFT may not use (4 atoms): 12 s on 4 vCPUs (Intel Xeon).", "r²SCAN single point, 9 runs: from 7 s (4 atoms, 320 k-points, light settings) to 29 s (4 atoms, 320 k-points, spin-polarised, light settings) on 4 vCPUs (AMD EPYC), summing to 2.5 min.", "r²SCAN single point, 3 runs (8 atoms, spin-polarised): from 8 s (256 k-points, light settings) to 22 s (1,152 k-points) on 16 vCPUs (AMD EPYC), summing to 42 s.", "r²SCAN relaxation (4 atoms, 400 k-points, 5 steps): 14 s on 4 vCPUs (AMD EPYC).", "r²SCAN relaxation, 2 runs: 15 s (8 atoms, 210 k-points, spin-polarised, 6 steps) and 17 s (4 atoms, 2,304 k-points, 4 steps) on 16 vCPUs (AMD EPYC).", "r²SCAN single point with band energies (8 atoms, 1,152 k-points, bands at 216 k-points, spin-polarised): 27 s on 16 vCPUs (AMD EPYC).", "Together these used 39 vCPU-minutes."]}}